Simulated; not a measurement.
{"formula": "K3ReTeO8", "space_group": "R3m", "property": "Bader charges", "method": {"name": "r²SCAN, with Bader's analysis of the density", "program": "our DFT code", "known_error": "In our tests on over 100 crystals, our DFT code's and VASP's mean charges of an element differed by 0.01 e in the median, and by about 0.3 e at most, in perchlorates, where our DFT code's match a calculation with all the electrons."}, "notes": ["Sites are numbered by element in the order of the structure's list, and are given only where an element's atoms differ by 0.05 e or more.", "A Bader charge is not an oxidation state: in a salt it's usually smaller, and in an alloy it also counts how the atoms share the space.", "Our own script averages the atoms' charges, and gives any maximum of the density on a bond between two like atoms of a non-metal or metalloid to those atoms.", "The values leave out spin–orbit coupling.", "The remaining notes are on the crystal's structure and ground state.", "The gap in r²SCAN is typically 20 to 30% too narrow, by our tests."], "values": {"mean_charges_e": {"K": 0.89, "Re": 2.92, "Te": 3.12, "O": -1.09}, "charges_of_unlike_sites_e": {"O1": -0.95, "O2": -1.22, "O3": -1.22, "O4": -0.96}, "mean_basin_volumes_Å3": {"K": 19.4, "Re": 11.6, "Te": 12.7, "O": 18.0}}, "structure": {"cell": {"a": 6.074, "c": 21.297}, "sites": [["K", "3a", 0, 0, 0], ["K", "3a", 0, 0, 0.1884], ["K", "3a", 0, 0, 0.3922], ["Re", "3a", 0, 0, 0.5975], ["Te", "3a", 0, 0, 0.7897], ["O", "3a", 0, 0, 0.5165], ["O", "3a", 0, 0, 0.8754], ["O", "9b", 0.1623, 0.8377, 0.7602], ["O", "9b", 0.1781, 0.8219, 0.2911]], "relaxed_in": "r²SCAN", "starting_structure": "a calculated one, made by putting other elements into a structure from the Materials Project or the Crystallography Open Database and relaxing it with the learned potential PET-OMat"}, "ground_state": {"method": "r²SCAN", "program": "our DFT code", "energy_above_hull_meV_per_atom": 21, "magnetic_order": "none"}, "run_times": {"this_property": ["Our DFT code, r²SCAN single point with Bader charges (13 atoms, 196 k-points): 35 s on 4 vCPUs (Intel Xeon)."]}}